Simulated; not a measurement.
{"formula": "MnPuF6", "space_group": "Fm-3m", "property": "relaxed structure and formation energy", "method": {"name": "r²SCAN+U (U = 1.7 eV on Mn)", "program": "dft", "known_error": "On oxides and halides with a U in our tests, it missed measured formation enthalpies by 0.03 eV per atom and volumes by 1% on average."}, "notes": ["A learned potential took the relaxation's first steps, and DFT finished it. No distortion of lower symmetry was looked for, except any that an order of spins or orbitals brings, so the crystal may be unstable against one.", "The values with spin–orbit coupling rest on a further run, with no atom moved and the spins started along c. All the others leave it out. With Pa to Cm we haven't tested the coupling's effect on the formation energy against measurement, and it can differ much between functionals and between programs.", "The hull is built from a list of measured and predicted phases of these elements, in the same method. Most of those were relaxed by a learned potential and then loosely by DFT, which in a few left the potential's cell as it was.", "The energies of the metals with a U, and of O₂, F₂ and Cl₂, each have a shift that is fitted to measured formation enthalpies.", "In our tests on fluorides of Cr and Co, the method favoured the metal's higher valence by about 0.2 eV per metal atom, which bears on the energy above the hull.", "The density takes Pu's mass number as 244.", "Our list of phases has no other structure of this formula, so none was compared.", "A partly filled 5f shell has several states in r²SCAN, and a calculation can end in one that is up to 0.1 eV per atom above the lowest, with another gap and another ranking of the magnetic orders.", "The moments on plutonium are the spins alone, without the orbital moment, which opposes the spin and is usually as large or larger. The real moments on plutonium, and their order, may be quite different, or they may vanish.", "Plutonium has no stable isotope, so this crystal is radioactive.", "With spin–orbit coupling a gap in r²SCAN+U is usually too narrow, so it needn't be nearer the real one than the gap without.", "r²SCAN+U can choose the wrong magnetic order, or give one to a crystal that really has none."], "values": {"formation_energy_eV_per_atom": -3.496, "energy_above_hull_meV_per_atom": 58, "band_gap_eV": 1.03, "gap_is_direct": true, "least_direct_gap_eV": 1.03, "density_g_per_cm3": 4.51, "volume_Å3_per_atom": 18.99, "magnetic_order": "ferromagnetic", "kind_of_order_is_decided_in_this_method": true, "net_moment_μB_per_formula_unit": 9.0, "formation_energy_with_spin_orbit_eV_per_atom": -3.507, "band_gap_with_spin_orbit_eV": 0.8, "dimensions_of_bonding": 3, "is_polar": false, "nearest_neighbours_Å": {"Mn–F": 2.07, "Pu–F": 2.16}, "neighbours": {"Mn": "6 F at 2.07 Å [MnF₆ octahedron]", "Pu": "6 F at 2.16 Å [PuF₆ octahedron]", "F": "1 Mn at 2.07 Å and 1 Pu at 2.16 Å"}, "lowest_mixture_of_other_formulas": [{"formula": "PuF4", "space_group": "C2/c", "share_of_atoms": 0.625, "formation_energy_eV_per_atom": -3.913, "structure_is_from": "the Materials Project"}, {"formula": "MnF2", "space_group": "P4_2/mnm", "share_of_atoms": 0.375, "formation_energy_eV_per_atom": -2.953, "structure_is_from": "the Materials Project"}], "energy_above_that_mixture_meV_per_atom": 58}, "structure": {"cell": {"a": 8.47}, "sites": [["Mn", "4a", 0, 0, 0], ["Pu", "4b", 0.5, 0.5, 0.5], ["F", "24e", 0.2446, 0, 0]], "relaxed_in": "r²SCAN+U (U = 1.7 eV on Mn)", "before_relaxation": {"source": "a calculated one from the Alexandria database", "space_group": "Fm-3m", "cell": {"a": 8.549}, "sites": [["Mn", "4a", 0, 0, 0], ["Pu", "4b", 0.5, 0.5, 0.5], ["F", "24e", 0.2463, 0, 0]]}}, "notes_on_the_results": {"notes": ["Through its 6 F, Mn shares corners with 6 Pu. Through its 6 F, Pu shares corners with 6 Mn.", "The formation energy is relative to Mn's fitted energy, distorted δ-Pu (not its usual form, antiferromagnetic in r²SCAN, unlike the real metal) and F₂'s fitted energy.", "Occupations of the d shells' natural orbitals, out of 1 for each spin, with U = 1.7 eV on Mn: Mn, majority 1.00 × 3, 0.94 × 2 and minority 0.08 × 2, 0.02 × 3.", "The band gap is direct, at L. Both edges of the gap belong to the majority spin. The valence bands are as high at W, to within 0.01 eV. r²SCAN puts the filled 5f levels of plutonium too high and the empty ones too low, so the real gap may be much wider than r²SCAN's, as it was by 1.5 to 2 eV in our tests of three dioxides."]}, "run_times": {"relaxation_and_ground_state": ["The learned potential PET-OMat, first guess at the structure, which DFT may not use (8 atoms): 8 s on 4 vCPUs (Intel Xeon).", "r²SCAN+U single point, 10 runs (spin-polarised): from 12 s (8 atoms, 4×4×4 k-mesh) to 58 s (16 atoms, 150 k-points) on 4 vCPUs, summing to 4.9 min.", "r²SCAN+U single point (32 atoms, 128 k-points, spin-polarised): 87 s on 16 vCPUs (AMD EPYC).", "r²SCAN+U relaxation, 2 runs (8 atoms, spin-polarised): 23 s (5×5×5 k-mesh, 5 steps) and 49 s (4×4×4 k-mesh, 4 steps) on 4 vCPUs.", "r²SCAN+U relaxation, 2 runs (spin-polarised, 5 steps): 44 s (16 atoms, 36 k-points) and 74 s (32 atoms, 16 k-points) on 16 vCPUs.", "r²SCAN+U single point with band energies, 4 runs (8 atoms, spin-polarised): from 14 s (4×4×4 k-mesh, bands at 14 k-points) to 26 s (8×8×8 k-mesh, bands at 13 k-points) on 4 vCPUs, summing to 83 s.", "r²SCAN+U+SOC single point with band energies (8 atoms, 4×4×4 k-mesh, bands at 14 k-points): 1.7 min on 4 vCPUs (Intel Xeon).", "r²SCAN+U+SOC single point with band energies (8 atoms, 4×4×4 k-mesh, with a search for the band edges over many further k-points): 44 s on 16 vCPUs (AMD EPYC).", "Together these used 1.7 vCPU-hours."]}}